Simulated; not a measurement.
{"material": "amorphous SiO₂/largely crystalline HfO₂ with an oxide layer of 75% Gd and 25% Ge", "family": "dipole layers between amorphous silica and largely crystalline hafnia", "design": {"dopant": "Ge", "codopant": "Gd", "share": 75}, "added_cations_1e14_per_cm2": {"Gd": 5.44, "Ge": 1.81}, "method": "Learned potentials made this structure. NEP89 quenched the two films, and PET-MAD relaxed them, and then, with every mass set to 25 u, melted the middle of the stack at 5000 K, held it at 3200 K for 4.5 ps, cooled it to 1400 K in 9 ps and then to 100 K, and relaxed it. r²SCAN in VASP at 420 eV (PAW, Γ point, dipole correction) then relaxed it for up to 12 steps, towards 0.12 eV/Å. Atoms tagged 0 stayed where the potentials put them, and those tagged 2 moved as one body. A threshold shift is the vacuum step of a blank, which is the same stack with a layer of HfO₂, less this stack's. The learned potential is poor for open 4f shells, so it melted Y in place of Gd, and only the DFT relaxation tells the two apart. There Gd is trivalent, with its 4f electrons held in the core, so their levels are left out of the gap. Our DFT code has no PAW file of Eu, Gd or Yb with 4f in the core, so VASP calculated these cells. The undoped ones are our DFT code's.", "check_against_measurements": "This method missed its check: for six elements, differences between mean shifts were 0.32 V off, where 0.25 was allowed and predicting no change gives 0.44. That supports a large change's direction, and not its size. The other quantities are unchecked. Measured with Gd alone, in other stacks: about −0.35 V from a cap of unknown dose, though +0.11 V without the gate's silicon overlayer (Caraveo-Frescas et al., Applied Physics Letters, 2012). No measured shift was compared for Ge.", "limits": "There is no silicon channel, gate metal or fixed charge, and the layer was put at the interface by hand. The potentials have no explicit long-range electrostatics. PET-MAD's energies favour large dipoles more than r²SCAN's do, so it probably exaggerates differences between layers. The slab's free faces can set its gap. The melt's height is fixed by an assumed volume for each oxide, which the added thickness mostly repeats.", "note": "This is one small glass. Its step scatters from glass to glass by 0.6 to 1.2 V, depending on the layer, so only the mean of many is a prediction. A state's shares are of its weight inside VASP's PAW spheres, and another division would give other shares.", "zero_of_the_shifts": "The blank only adds HfO₂ to HfO₂, which should shift nothing, yet its vacuum step lies 0.26 ± 0.05 V from that of the stack with no layer, for an unknown cause. So the zero of these shifts is unsure by about that much, and those from the blank were mostly more negative than the measured ones.", "threshold_shift_of_all_cells_V": {"mean": -0.382, "standard_error": 0.074, "cells": 127, "mean_from_the_stack_with_no_layer": -0.122}, "r2SCAN": {"vacuum_step_hafnia_less_silica_eV": -1.404, "slab_gap_eV": 3.543, "highest_filled_state_shares": {"Si": 0.0, "O": 0.91, "Hf": 0.02, "Gd": 0.05, "Ge": 0.03}, "lowest_empty_state_shares": {"Si": 0.0, "O": 0.15, "Hf": 0.84, "Gd": 0.01, "Ge": 0.0}, "threshold_shift_V": -0.136, "largest_force_left_eV_per_angstrom": 0.289, "dopants": {"Gd": {"effective_coordination_number": 5.25, "oxygen_bond_angstrom": 2.308, "share_of_its_oxygens_on_Si": 0.14, "share_of_its_oxygens_on_Hf": 0.76}, "Ge": {"effective_coordination_number": 3.89, "oxygen_bond_angstrom": 1.764, "share_of_its_oxygens_on_Si": 0.12, "share_of_its_oxygens_on_Hf": 0.38}}, "Si_O_Si_bridges": 46, "oxygens_on_one_Si": 4, "O_O_bonds": 0}, "structure_from_the_learned_potentials": {"cell_angstrom": [10.5, 10.5, 30.0], "elements": "Si O Si O O O O Si Si Si O Si Si O O O O O Si O O O Si Si O O Si O O Si Si O Si O O O O O Si O O Si O O O O O Si Si O O O O Si Si O O O O O O Si Si O O O O Si O Si O O O Hf Hf O Hf Hf O Hf Hf O O O O O O O O O Hf Hf Hf O O O O O O O Hf Hf Hf Hf O O O O Hf O O O Hf O O Hf O O O O O Hf O O O O O Hf O O O O Hf O Hf Hf Hf Hf O O O O O Hf O O O O O Gd O O O Gd O Gd O O Gd Ge Gd Ge Gd O O", "tags": "111110010000110110011101010101100001001110000101001011000001110010111011222111211211211111222111121211121212111112122212112122121112111112111221111111111111111111111", "positions_angstrom": [[6.269, 6.984, 9.75], [7.683, 9.497, 14.803], [0.698, 3.927, 10.707], [3.182, 1.377, 12.366], [7.231, 0.439, 10.092], [4.228, 0.771, 6.263], [3.615, 0.023, 8.618], [10.474, 6.766, 10.405], [8.544, 1.323, 6.379], [1.654, 8.799, 6.883], [7.317, 7.693, 6.36], [6.32, 3.353, 6.415], [7.854, 6.206, 11.966], [7.244, 3.358, 10.163], [10.498, 6.438, 8.804], [6.473, 6.182, 11.141], [0.703, 5.503, 11.125], [3.289, 8.769, 6.714], [4.272, 9.977, 7.233], [6.667, 8.497, 10.093], [0.841, 0.132, 12.298], [7.714, 7.193, 13.284], [1.027, 1.058, 6.094], [5.855, 3.132, 9.435], [3.034, 5.487, 8.28], [4.894, 2.287, 10.447], [7.544, 6.204, 7.003], [0.57, 8.214, 10.899], [8.376, 9.32, 8.243], [4.639, 1.295, 11.697], [8.36, 3.316, 11.31], [3.107, 3.1, 7.389], [0.102, 6.146, 7.225], [7.594, 2.522, 5.83], [7.888, 10.376, 5.963], [9.684, 3.474, 10.417], [9.104, 5.886, 6.696], [1.35, 9.315, 8.425], [1.712, 1.374, 11.737], [9.714, 10.388, 10.237], [3.462, 5.247, 11.072], [2.081, 4.222, 7.924], [1.308, 1.248, 7.7], [0.946, 4.78, 6.917], [2.177, 1.953, 5.316], [8.948, 6.827, 10.953], [8.712, 1.345, 8.024], [6.383, 9.82, 10.914], [7.343, 9.203, 6.963], [6.665, 4.953, 6.423], [5.599, 1.386, 13.002], [1.139, 9.95, 5.836], [4.867, 10.296, 11.084], [3.993, 5.573, 9.581], [8.544, 0.18, 9.147], [5.803, 9.532, 7.355], [6.145, 2.661, 7.894], [0.892, 7.412, 6.575], [7.179, 6.339, 8.582], [8.216, 4.677, 12.288], [1.487, 3.696, 9.327], [10.392, 9.588, 11.489], [2.012, 0.276, 8.811], [4.918, 3.121, 5.578], [0.679, 6.207, 15.616], [10.025, 1.533, 5.734], [1.821, 0.981, 10.189], [7.997, 8.801, 13.347], [5.168, 4.548, 9.229], [3.613, 2.255, 6.089], [4.688, 7.035, 9.447], [6.807, 9.561, 12.503], [2.011, 9.625, 22.835], [9.017, 7.954, 23.965], [0.278, 5.517, 22.357], [9.11, 1.771, 19.955], [8.941, 2.608, 21.811], [0.45, 6.963, 17.365], [9.026, 4.528, 22.862], [5.66, 2.201, 17.575], [5.694, 7.838, 20.196], [7.267, 6.709, 24.093], [8.884, 1.807, 15.612], [7.239, 1.079, 21.58], [5.515, 1.561, 23.539], [2.184, 10.109, 19.023], [5.592, 6.852, 18.487], [9.081, 6.924, 18.267], [1.469, 5.168, 18.002], [7.365, 6.239, 20.335], [3.758, 0.226, 23.372], [7.259, 0.225, 23.384], [5.514, 7.962, 23.958], [2.253, 7.557, 18.292], [3.791, 3.625, 21.275], [0.744, 3.338, 16.133], [0.17, 1.262, 17.788], [3.769, 9.148, 24.675], [5.447, 4.42, 13.291], [9.017, 1.558, 23.555], [2.149, 4.874, 15.594], [2.05, 1.989, 17.219], [4.037, 0.262, 19.674], [3.778, 5.52, 22.355], [3.641, 6.246, 20.394], [2.016, 1.562, 23.537], [5.882, 4.14, 18.007], [2.006, 7.055, 22.158], [7.297, 5.654, 17.946], [3.697, 1.107, 21.514], [0.341, 8.81, 20.415], [3.879, 8.888, 20.638], [2.044, 2.632, 21.719], [5.528, 4.534, 22.852], [5.662, 9.711, 19.157], [0.256, 0.224, 23.382], [5.508, 7.054, 22.153], [3.767, 6.707, 24.096], [8.2, 2.185, 12.396], [0.263, 9.144, 24.684], [4.679, 9.314, 15.355], [7.428, 0.296, 19.637], [7.257, 9.146, 24.684], [8.939, 4.134, 17.682], [2.026, 4.532, 22.854], [0.268, 6.703, 24.102], [7.266, 3.62, 21.319], [7.282, 5.518, 22.355], [0.229, 3.584, 21.358], [9.099, 9.819, 18.885], [5.949, 1.767, 15.589], [5.516, 9.626, 22.823], [5.894, 0.116, 14.538], [0.129, 6.054, 20.374], [0.284, 0.367, 19.602], [9.103, 7.707, 20.175], [5.527, 2.651, 21.732], [2.013, 7.957, 23.964], [5.578, 1.798, 19.737], [7.455, 8.849, 20.578], [0.465, 1.013, 21.553], [9.02, 7.05, 22.157], [9.011, 9.621, 22.838], [2.191, 7.929, 20.258], [1.75, 2.334, 19.554], [3.569, 6.267, 16.202], [7.268, 1.001, 17.761], [6.943, 6.28, 16.224], [8.606, 4.387, 14.955], [2.662, 9.324, 16.715], [9.394, 9.145, 12.687], [3.96, 1.071, 17.778], [2.705, 4.705, 13.752], [0.122, 3.977, 19.134], [0.464, 8.861, 16.684], [7.091, 3.229, 13.963], [3.32, 3.56, 16.86], [1.187, 2.894, 11.863], [5.274, 7.09, 15.141], [9.434, 3.404, 16.064], [3.79, 5.434, 18.261], [4.041, 5.321, 12.771], [9.252, 10.497, 16.661], [4.374, 6.954, 13.249], [2.116, 0.632, 15.89]]}, "structure_after_r2SCAN": {"cell_angstrom": [10.5, 10.5, 30.0], "elements": "Si O Si O O O O Si Si Si O Si Si O O O O O Si O O O Si Si O O Si O O Si Si O Si O O O O O Si O O Si O O O O O Si Si O O O O Si Si O O O O O O Si Si O O O O Si O Si O O O Hf Hf O Hf Hf O Hf Hf O O O O O O O O O Hf Hf Hf O O O O O O O Hf Hf Hf Hf O O O O Hf O O O Hf O O Hf O O O O O Hf O O O O O Hf O O O O Hf O Hf Hf Hf Hf O O O O O Hf O O O O O Gd O O O Gd O Gd O O Gd Ge Gd Ge Gd O O", "tags": "111110010000110110011101010101100001001110000101001011000001110010111011222111211211211111222111121211121212111112122212112122121112111112111221111111111111111111111", "positions_angstrom": [[6.273, 7.025, 9.724], [7.943, 9.474, 14.759], [0.671, 3.904, 10.704], [3.179, 1.377, 12.372], [7.242, 0.471, 10.087], [4.228, 0.771, 6.263], [3.615, 0.023, 8.618], [10.502, 6.759, 10.396], [8.544, 1.323, 6.379], [1.654, 8.799, 6.883], [7.317, 7.693, 6.36], [6.32, 3.353, 6.415], [7.861, 6.222, 11.91], [7.223, 3.348, 10.201], [10.498, 6.438, 8.804], [6.469, 6.219, 11.113], [0.69, 5.481, 11.124], [3.289, 8.769, 6.714], [4.272, 9.977, 7.233], [6.68, 8.526, 10.106], [0.86, 0.113, 12.29], [7.703, 7.209, 13.246], [1.027, 1.058, 6.094], [5.847, 3.124, 9.442], [3.034, 5.487, 8.28], [4.884, 2.284, 10.461], [7.544, 6.204, 7.003], [0.652, 8.2, 10.824], [8.376, 9.32, 8.243], [4.646, 1.307, 11.739], [8.33, 3.298, 11.359], [3.107, 3.1, 7.389], [0.102, 6.146, 7.225], [7.594, 2.522, 5.83], [7.888, 10.376, 5.963], [9.657, 3.418, 10.452], [9.104, 5.886, 6.696], [1.35, 9.315, 8.425], [1.719, 1.373, 11.74], [9.728, 10.377, 10.221], [3.527, 5.298, 11.062], [2.081, 4.222, 7.924], [1.308, 1.248, 7.7], [0.946, 4.78, 6.917], [2.177, 1.953, 5.316], [8.968, 6.861, 10.932], [8.712, 1.345, 8.024], [6.408, 9.855, 10.92], [7.343, 9.203, 6.963], [6.665, 4.953, 6.423], [5.584, 1.424, 13.048], [1.139, 9.95, 5.836], [4.896, 10.301, 11.139], [4.018, 5.594, 9.553], [8.544, 0.18, 9.147], [5.803, 9.532, 7.355], [6.145, 2.661, 7.894], [0.892, 7.412, 6.575], [7.179, 6.339, 8.582], [8.235, 4.716, 12.263], [1.462, 3.697, 9.319], [10.471, 9.563, 11.425], [2.012, 0.276, 8.811], [4.918, 3.121, 5.578], [1.093, 6.011, 15.602], [10.025, 1.533, 5.734], [1.813, 0.973, 10.19], [8.116, 8.801, 13.296], [5.178, 4.549, 9.213], [3.613, 2.255, 6.089], [4.702, 7.06, 9.385], [6.938, 9.631, 12.493], [2.527, 9.402, 22.687], [9.533, 7.73, 23.817], [0.794, 5.294, 22.209], [9.635, 1.576, 19.826], [9.457, 2.392, 21.688], [0.917, 6.763, 17.334], [9.543, 4.304, 22.714], [6.141, 2.024, 17.573], [6.203, 7.609, 20.051], [7.784, 6.485, 23.945], [9.408, 1.61, 15.51], [7.773, 0.862, 21.452], [6.031, 1.338, 23.391], [2.693, 9.868, 19.022], [6.185, 6.7, 18.268], [9.491, 6.716, 18.099], [1.961, 4.98, 17.894], [7.852, 6.007, 20.212], [4.274, 0.003, 23.224], [7.775, 0.002, 23.236], [6.031, 7.739, 23.81], [2.758, 7.352, 18.223], [4.307, 3.414, 21.146], [1.251, 3.126, 16.101], [0.724, 1.006, 17.684], [4.286, 8.925, 24.527], [5.674, 4.917, 13.453], [9.534, 1.334, 23.407], [2.567, 4.704, 15.566], [2.583, 1.785, 17.139], [4.551, 0.034, 19.585], [4.294, 5.297, 22.207], [4.211, 6.093, 20.269], [2.533, 1.338, 23.389], [6.376, 3.926, 18.094], [2.522, 6.831, 22.01], [7.752, 5.385, 17.746], [4.209, 0.899, 21.398], [0.816, 8.538, 20.244], [4.432, 8.69, 20.554], [2.558, 2.41, 21.579], [6.044, 4.311, 22.704], [6.178, 9.493, 19.046], [0.773, 0.0, 23.234], [6.024, 6.83, 22.005], [4.283, 6.483, 23.948], [8.13, 2.243, 12.513], [0.779, 8.92, 24.536], [5.117, 9.229, 15.22], [7.921, 0.073, 19.532], [7.773, 8.923, 24.536], [9.365, 3.924, 17.486], [2.543, 4.308, 22.706], [0.784, 6.479, 23.954], [7.781, 3.39, 21.211], [7.799, 5.295, 22.207], [0.746, 3.354, 21.242], [9.577, 9.624, 18.787], [6.378, 1.784, 15.57], [6.033, 9.403, 22.675], [6.181, 0.164, 14.474], [0.55, 5.786, 20.221], [0.776, 0.123, 19.481], [9.569, 7.455, 20.041], [6.04, 2.44, 21.621], [2.53, 7.734, 23.816], [6.089, 1.554, 19.674], [7.951, 8.614, 20.461], [0.98, 0.771, 21.415], [9.536, 6.827, 22.009], [9.527, 9.398, 22.69], [2.724, 7.786, 20.152], [2.278, 2.119, 19.44], [3.983, 6.132, 16.086], [7.732, 0.82, 17.683], [7.2, 5.52, 15.934], [9.304, 4.222, 14.681], [3.137, 9.058, 16.513], [9.499, 9.023, 12.594], [4.46, 0.886, 17.724], [2.963, 4.516, 13.679], [0.571, 3.706, 18.98], [0.928, 8.638, 16.625], [7.3, 3.536, 14.179], [3.82, 3.387, 16.771], [1.185, 2.885, 11.856], [5.691, 6.878, 14.893], [9.959, 3.209, 15.87], [4.306, 5.263, 18.14], [4.105, 5.477, 12.748], [9.694, 10.288, 16.551], [4.238, 7.127, 13.26], [2.66, 0.46, 15.791]]}, "run_times": ["melt and quench of 2 cells with the learned potential PET-MAD, 64 runs (165 atoms): 3,140 to 6,475 s each on 4 vCPUs (AMD EPYC, Intel Xeon).", "r²SCAN relaxation in VASP, 128 runs (165 atoms): 1,196 to 7,557 s each on 16 vCPUs (AMD EPYC, Intel Xeon).", "HSE06 single point in VASP, 4 runs (165 atoms): 1,632 to 2,377 s each on 16 vCPUs (AMD EPYC)."]}